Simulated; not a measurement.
{"formula": "Mg5AgZn2", "space_group": "I4/mcm", "property": "plasma frequency and Fermi velocity", "method": {"name": "r²SCAN", "program": "The DFT code and BoltzTraP2 26.3.1", "known_error": "In our tests on 28 metals, its plasma frequencies missed the measured ones by 13% in the median and were mostly too high, most of all in the magnets Fe and FeSn, at 1.7 and 2.6 times the measured."}, "notes": ["BoltzTraP2 interpolated the bands from 3434 irreducible k-points. The sums over the Fermi surface are at 300 K, without spin–orbit coupling. The plasma frequency is Drude's, unscreened. All electrons are taken to have one mean free path λ, which isn't calculated. Correlations that make electrons heavier are left out."], "structure": {"cell": {"a": 7.03, "c": 12.561}, "sites": [["Mg", "4c", 0, 0, 0], ["Mg", "16l", 0.1676, 0.6676, 0.1496], ["Ag", "4a", 0, 0, 0.25], ["Zn", "8h", 0.3742, 0.8742, 0]], "relaxed_in": "r²SCAN", "starting_structure": "a calculated one from the Alexandria database"}, "values": {"plasma_frequency_eV": 5.29, "rms_fermi_velocity_1e5_m_per_s": 8.69, "resistivity_times_mean_free_path_1e-16_ohm_m2": 16.1, "lowest_plasma_frequency_eV": 5.19, "highest_plasma_frequency_eV": 5.49, "resistivity_times_mean_free_path_along_best_axis_1e-16_ohm_m2": 15.4, "resistivity_times_mean_free_path_along_worst_axis_1e-16_ohm_m2": 16.5}, "ground_state": {"method": "r²SCAN", "program": "dft", "energy_above_hull_meV_per_atom": 47, "magnetic_order": "none"}, "notes_on_the_results": {"notes": ["The plasma frequency is 5.19 eV in the ab plane and 5.49 along c, with a root mean square of 5.29. On their own k-mesh, these sums have 0.28 states per eV and atom at the Fermi level.", "The resistivity times λ is 16.5 × 10⁻¹⁶ Ω m² in the ab plane and 15.4 along c, with a harmonic mean of 16.1."]}, "run_times": {"this_property": ["r²SCAN single point with band energies, 13 runs (16 atoms, 144 k-points): from 8 s (bands at 30 k-points) to 69 s (bands at 1,145 k-points) on 16 vCPUs (AMD EPYC), summing to 7.3 min.", "BoltzTraP2, band interpolation and Boltzmann transport, 5 runs (16 atoms, 7 bands): from 6 s (30 irreducible k-points) to 23 s (1,221 irreducible k-points) on 4 vCPUs (AMD EPYC), summing to 57 s.", "BoltzTraP2, band interpolation and Boltzmann transport (16 atoms, 7 bands, 3,434 irreducible k-points): 2.8 min on 32 vCPUs (AMD EPYC).", "Together these used 3.5 vCPU-hours."]}}